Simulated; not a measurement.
{"formula": "MgFeZn", "space_group": "Imma", "property": "orbital make-up of the electronic states", "method": {"name": "r²SCAN, with Löwdin's projections of the states", "program": "our DFT code", "known_error": "In our tests on 61 crystals, our DFT code and VASP agreed within 0.05 eV on a centre and 1 point on a share nine times in ten, but another choice of orbitals often changes a share by 10 to 60% of itself, and typically moves a centre by 0.1 eV, or by 0.3 for an early metal's d and 0.7 for a metal's p."}, "notes": ["Our DFT code projects the states on free atoms' orbitals, made orthogonal by Löwdin's method, and our own script averages over energy, so counts and shares are approximate.", "A shell's centre is the mean energy of the middle 80% of its filled states, over all its element's atoms, and its marks are the means around their 10% and 90% points. Its count includes its share of the bonds, so a formally empty shell has one too.", "In our tests against measurement (in arXiv:1505.05245 and arXiv:2007.11150), r²SCAN put the d states of Zn and Cd 1.6 to 3.2 eV too high.", "Energies are from the Fermi level, and states are counted down to −12 eV, or −17 for Zn 3d. A shell may have gaps between its marks, so its centre is a mean and needn't be a level. Weight in a distant band can pull a mark far out, and the centre too.", "Densities of states are of both spins, and are converged to about 5%, except beside narrow peaks and in dips. Those at the Fermi level are averaged over about 0.1 eV, so beside a steep edge they take in its tail.", "The remaining notes are on the crystal's structure and ground state.", "r²SCAN puts the magnetic metals Cr, Fe and Co too low in energy beside many of their compounds, so one that has been made can seem unstable, most of all where that element is among its competing phases.", "r²SCAN can give a metal moments that are too large, or that the real one lacks, and can choose the wrong order."], "caution": "Some of these results are doubtful; see the notes after them.", "structure": {"cell": {"a": 5.079, "b": 5.121, "c": 7.087}, "sites": [["Mg", "4e", 0, 0.25, 0.6208], ["Fe", "4c", 0.25, 0.25, 0.25], ["Zn", "4a", 0, 0, 0]], "relaxed_in": "r²SCAN", "starting_structure": "a guess, made by putting other elements into another crystal's structure, and relaxing or resizing it with learned potentials"}, "values": {"filled_shells": {"Fe 3d": {"electrons_per_atom": 6.9, "centre_eV": -2.47, "lower_mark_eV": -4.0, "upper_mark_eV": -0.6}, "Zn 3d": {"electrons_per_atom": 10.0, "centre_eV": -7.44, "lower_mark_eV": -7.8, "upper_mark_eV": -7.1}}, "states_at_the_fermi_level_per_eV_per_atom": 0.47, "mean_states_per_eV_per_atom_in_ranges_from_the_fermi_level": {"−1.5 to 0 eV": 0.67, "−0.3 to 0 eV": 0.6, "0 to 0.3 eV": 0.42, "0 to 1.5 eV": 0.46}, "shares_at_the_fermi_level_percent": {"Fe 3d": 57, "Zn 3d": 1, "the rest": 42}, "states_at_the_fermi_level_per_eV_per_atom_of_its_element": {"Fe 3d": 0.81, "Zn 3d": 0.012}}, "ground_state": {"method": "r²SCAN", "program": "our DFT code", "energy_above_hull_meV_per_atom": 94, "magnetic_order": "antiferromagnetic"}, "notes_on_the_results": {"notes": ["Within 1.5 eV of the Fermi level the density of states, per eV and atom and averaged over about 0.1 eV, is highest (0.84) at −0.75 eV. Within 1.5 eV of the Fermi level it is lowest (0.27) at +1.35 eV.", "The rest of the states lies in shells that aren't named, such as most elements' outer s, or in no orbital, as between the atoms. At the Fermi level it is so large that the named shells are a poor description. Most metals' empty p shells aren't projected on, so their neighbours' counts and shares take in part of that weight."]}, "run_times": {"this_property": ["Our DFT code, r²SCAN single point with density of states (12 atoms, 245 k-points, 1,690-point k-mesh for the density of states, spin-polarised): 42 s on 16 vCPUs (AMD EPYC)."]}}